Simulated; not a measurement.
{"formula": "BiCuMgS3", "space_group": "P2_1/m", "property": "surface energy and band edges", "of": {"face": "(1 0 -1)", "termination": "Bi, with S at 1.65 Å beneath it as cut"}, "method": {"name": "r²SCAN on a slab, with HSE06 for the band edges that are marked so", "program": "dft", "known_error": "In our tests on ten faces, ionisation energies were on average 0.4 eV off in HSE06 and 0.8 in r²SCAN, and up to 1.1 and 1.7 too low (MgO), and seven faces' affinities 0.3 and 0.4 eV off on average, and up to 0.9 and 1.2; the surface energy is untested."}, "notes": ["The band edges given are the crystal's own.", "The surface stress is rough: in our test on one face of a metal, it went from 0.8 to 1.9 N/m with the mesh and the thickness.", "The cut isn't flat, but goes round some atoms.", "The slab is bare and stoichiometric. A learned potential (PET-OMat) chose its cut and starting positions, from which r²SCAN relaxed it, with its middle held. A reconstruction may have been missed.", "The remaining notes are on the crystal's structure and ground state.", "The ground state's two gaps alone don't show whether spin–orbit coupling has inverted the bands.", "r²SCAN puts Cu's and Ag's filled d levels too high, so such a compound's gap is typically 0.6 to 1.1 eV too narrow, and can close.", "With spin–orbit coupling a gap in r²SCAN is usually too narrow, unless the bands are inverted, so it needn't be nearer the real one than the gap without."], "caution": "Some of these results are doubtful; see the notes after them.", "structure": {"cell": {"a": 7.793, "b": 3.857, "c": 8.235, "beta": 103.99}, "sites": [["Bi", "2e", 0.1905, 0.25, 0.2154], ["Cu", "2e", 0.0888, 0.25, 0.566], ["Mg", "2e", 0.6665, 0.25, 0.1682], ["S", "2e", 0.0993, 0.25, 0.8631], ["S", "2e", 0.5734, 0.25, 0.8517], ["S", "2e", 0.766, 0.25, 0.4816]], "relaxed_in": "r²SCAN", "starting_structure": "a calculated one from the Alexandria database", "slab": {"atoms": 36, "thickness_A": 18.9, "surface_cell": {"a": 3.86, "b": 9.87, "gamma": 90.0}}}, "values": {"surface_energy_J_per_m2": 0.56, "ionisation_energy_eV": 3.68, "electron_affinity_eV": 2.92, "ionisation_energy_hse06_eV": 4.2, "electron_affinity_hse06_eV": 2.89, "work_function_eV": 3.39, "gap_at_face_eV": 0.0, "tensile_surface_stress_averaged_over_directions_N_per_m": -1.0, "outer_atoms_move_out_from_slab_middle_A": {"Bi": -0.36}}, "ground_state": {"method": "r²SCAN", "program": "dft", "energy_above_hull_meV_per_atom": 78, "magnetic_order": "none"}, "notes_on_the_results": {"notes": ["The face has states of its own at the Fermi level. Moments or a larger reconstruction could open a gap and lower the energy.", "HSE06 was run on a mesh that is coarse for a slab with no gap, so its band edges are less sure.", "The final run, on a finer mesh than the relaxation's, leaves forces of up to 0.13 eV/Å, so the moves are rough.", "The cut breaks 21.0 Bi–S (2.92 to 3.11 Å) bonds per nm², besides 5.3 Bi–Cu (3.17 Å) contacts, for the two new faces together.", "The values leave out spin–orbit coupling, which takes the crystal's gap from 0.76 to 0.17 eV, and can move both band edges. If it inverts the bands, the real face may have states that cross the gap.", "Another cut of this face, which the learned potential puts about as low or lower, wasn't calculated to the end or failed a check."]}, "run_times": {"this_property": ["The learned potential PET-OMat, first guess at the structure, which DFT may not use (12 atoms): 8 s on 4 vCPUs (Intel Xeon).", "The learned potential PET-OMat, screening and relaxations of candidate slabs, 3 runs (at most 128 atoms): from 56 s (1 face) to 7.0 min (13 faces) on 16 vCPUs (AMD EPYC), summing to 9.8 min.", "r²SCAN relaxation in a fixed cell, 6 runs (cell with vacuum): from 13 s (24 atoms, 18 k-points, 6 steps) to 67 s (72 atoms, 9 k-points, 9 steps) on 16 vCPUs, summing to 3.4 min.", "r²SCAN single point, 12 runs: from 7 s (24 atoms, 80 k-points) to 1.8 min (72 atoms, 48 k-points, cell with vacuum) on 16 vCPUs, summing to 6.1 min.", "r²SCAN single point, 4 runs: from 35 s (12 atoms, 144 k-points) to 47 s (24 atoms, 10 k-points, cell with vacuum) on 4 vCPUs (Intel Xeon), summing to 2.7 min.", "r²SCAN single point with band energies, 3 runs (cell with vacuum): from 25 s (36 atoms, 24 k-points, bands at 21 k-points) to 90 s (36 atoms, 32 k-points, bands at 26 k-points) on 16 vCPUs, summing to 3.0 min.", "r²SCAN single point with band energies, 2 runs (12 atoms, bands at 1 k-point): 11 s (80 k-points) and 22 s (72 k-points) on 4 vCPUs (Intel Xeon).", "HSE06 single point with band energies (12 atoms, 72 k-points, bands at 4 k-points): 20 s on 16 vCPUs (AMD EPYC).", "HSE06 single point, 3 runs (cell with vacuum): from 29 s (24 atoms, 10 k-points) to 99 s (48 atoms, 9 k-points) on 16 vCPUs (AMD EPYC), summing to 3.1 min.", "Together these used 7.1 vCPU-hours.", "These runs were for 4 cuts of its faces together."]}}